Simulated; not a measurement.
{"formula": "Ba2LaBiO6", "space_group": "C2/m", "property": "point defect", "of": {"defect": "Sm on La's site"}, "method": {"name": "HSE06 supercell at one k-point, with the atoms held where r²SCAN left them after a search in PBEsol, and corrected for its size, with the 4f electrons of Sm held in the core, as many as Sm³⁺ has", "program": "VASP 6.6.1, with our DFT code for the band gap and the permittivities, and pydefect 0.10.1 for the correction", "known_error": "This sort of defect wasn't checked systematically, but donors' levels deeper than 0.1 eV were 0.3 eV from measured ones on average, and anion vacancies' 0.5 eV; any level at which the 4f shell of Sm gains or loses an electron is missing, and so is any charge that needs one."}, "notes": ["Charges from +4 to −2 were calculated, in a supercell of 60 atoms whose images lie 10.7 Å apart. There, at one mean-value k-point, away from Γ, VASP relaxed 21 defect structures with PBEsol, and then, with r²SCAN, the best at each charge that the defect held. A relaxation stops, often at its first step in the second functional, once it is predicted to gain under 4 meV more in the first or 8 meV in the second, and that gain is counted. One that runs out of steps may have up to 50 meV left. The size correction (after Kumagai and Oba) uses a static permittivity of 19 to 29 by axis.", "The 4f electrons of Sm are held in the core, so any band edge, level or trapping that they would bring is left out.", "An electron that might trap itself beside it wasn't sought. This Sm has no valence electron left to give once the defect's charge is 0, so at +2 the further holes are on the host's atoms, some of which may have formed a new bond. Only the nearest neighbours are listed, so longer bonds may be left out.", "In such a compound of Bi, HSE06's gap may be too wide as well as too narrow, and the levels' depths err with it.", "The remaining notes are on the crystal's structure and ground state.", "The gap in r²SCAN is typically 20 to 30% too narrow, by our tests."], "caution": "Some of these results are doubtful; see the notes after them.", "values": {"host_band_gap_eV": 3.5, "stable_charges": null, "transition_levels": [{"charges": "+2/0", "above_valence_band_eV": null, "below_conduction_band_eV": null}, {"charges": "0/-2", "above_valence_band_eV": null, "below_conduction_band_eV": null}]}, "structure": {"cell": {"a": 10.715, "b": 6.205, "c": 6.27, "beta": 125.11}, "sites": [["Ba", "4i", 0.2475, 0, 0.739], ["La", "2a", 0, 0, 0], ["Bi", "2d", 0, 0.5, 0.5], ["O", "4i", 0.266, 0, 0.1887], ["O", "8j", 0.043, 0.2613, 0.3099]], "relaxed_in": "r²SCAN", "starting_structure": "a calculated one from the Materials Project"}, "ground_state": {"method": "r²SCAN", "program": "our DFT code", "energy_above_hull_meV_per_atom": 0, "magnetic_order": "none"}, "notes_on_the_results": {"notes": ["VASP then ran HSE06 on seven of the defect's structures and on the perfect cell, with the atoms held. Those are the states that were stable in r²SCAN or might become so, and the hybrid hasn't tested any other charge. The valence-band top is the perfect cell's highest level, moved by r²SCAN's step from its k-point to the true top, and the gap of 3.5 eV is HSE06's by our DFT code. These values leave out spin–orbit coupling, which narrows the ground state's gap by 0.03 eV.", "The study in r²SCAN has these doubts. At a charge of +3 the last hole lies on the host, is repelled by the defect, and is bound by less than the valence-band top moves from r²SCAN to HSE06, so that charge isn't counted. At a charge of +2, but for the move of the valence-band top to HSE06's, holes are bound hardly more deeply than in the perfect crystal, if at all, and may lie on the host. So that charge isn't counted. At a charge of −2, but for the move of the conduction-band bottom to HSE06's, electrons are bound hardly more deeply than in the perfect crystal, if at all, and may lie on the host. So that charge isn't counted. Whether a charge more positive than 0 is stable isn't known, since that turns on an energy that this method can't give. Whether a charge more negative than 0 is stable isn't known, since that turns on an energy that this method can't give. The hybrid ran only on its structures, so a level beside a charge of +2 and −2 isn't settled here either.", "A charge of +3 isn't counted, since in r²SCAN the last carrier at +3 lies on the host, and is repelled by the defect.", "As the Fermi level rises through the gap, the defect's charge seems to go from +3 to +2, then 0, then −2. (+3/+2) isn't settled, and came out 0.48 eV above the valence-band top and 3.02 eV below the conduction-band bottom. (+2/0) isn't settled, and came out 0.81 eV above the valence-band top and 2.68 eV below the conduction-band bottom. It takes more than one electron at once (negative U), and there the charge +1 lies 0.45 eV higher. (0/−2) isn't settled, and came out 2.95 eV above the valence-band top and 0.54 eV below the conduction-band bottom. It takes more than one electron at once (negative U), and there the charge −1 lies 0.29 eV higher.", "Counting from the valence-band top, the study from r²SCAN's energies, in the same gap, has (+3/+2) at 0.53 eV; (+2/0) at 0.67 eV; (0/−2) at 3.06 eV. Not all of that study's levels are settled.", "At a charge of 0, it has 6 O at 2.31 Å, where La had 6 O at 2.37 Å. At a charge of −2, it has 6 O at 2.20 to 2.33 Å, where La had 6 O at 2.37 Å. At a charge of +2, it has 6 O at 2.20 to 2.42 Å, where La had 6 O at 2.37 Å, and one O atom has moved 1.7 Å off its site. At a charge of +3, with one unpaired electron and 88% of the atoms' spin on two O, it has 6 O at 2.17 to 2.45 Å, where La had 6 O at 2.37 Å, and lies 0.3 Å off the site, and one O atom has moved 1.8 Å off its site.", "At a charge of +3, HSE06 leaves a force of 1.8 eV/Å, net of any in the perfect cell, on an atom, so that state might gain up to some tenths of an eV by relaxing."]}, "run_times": {"this_property": ["Our DFT code, r²SCAN single point (10 atoms, 60 k-points): 8 s on 4 vCPUs (AMD EPYC).", "Our DFT code, HSE06 single point with band energies (10 atoms, 60 k-points, bands at 6 k-points): 86 s on 16 vCPUs (AMD EPYC).", "Our DFT code, r²SCAN single point with band energies (10 atoms, 5×5×5 k-mesh, bands at 4 k-points): 12 s on 4 vCPUs (AMD EPYC).", "Our DFT code, r²SCAN DFPT Γ-point phonons, permittivity and Born charges with their ground state (10 atoms, 96 k-points, further k-points of its own for the field's response): 30 s on 16 vCPUs (AMD EPYC).", "pydefect, finite-size charge corrections, 32 runs: 2 to 3 s each on 4 vCPUs, summing to 71 s.", "Its runs, timed or not, include those on the perfect crystal, and the semilocal search for the defect's structures."]}}